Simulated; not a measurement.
{"formula": "Rh2FeAl", "space_group": "P4/mmm", "property": "Bader charges", "method": {"name": "r²SCAN, with Bader's analysis of the density", "program": "our DFT code", "known_error": "In our tests on over 100 crystals, our DFT code's and VASP's mean charges of an element differed by 0.01 e in the median, and by about 0.3 e at most, in perchlorates, where our DFT code's match a calculation with all the electrons."}, "notes": ["A Bader charge is not an oxidation state: in a salt it's usually smaller, and in an alloy it also counts how the atoms share the space.", "Our own script averages the atoms' charges, and gives any maximum of the density on a bond between two like atoms of a non-metal or metalloid to those atoms.", "Electrons between the atoms, as in an electride, count as an atom's unless the density has a maximum there.", "The remaining notes are on the crystal's structure and ground state.", "r²SCAN puts the magnetic metals Cr, Fe and Co too low in energy beside many of their compounds, so one that has been made can seem unstable, most of all where that element is among its competing phases.", "r²SCAN can give a metal moments that are too large, or that the real one lacks, and can choose the wrong order."], "values": {"mean_charges_e": {"Rh": -1.37, "Fe": 0.71, "Al": 2.02}, "mean_basin_volumes_Å3": {"Rh": 18.8, "Fe": 10.0, "Al": 5.3}}, "structure": {"cell": {"a": 4.226, "c": 2.963}, "sites": [["Rh", "2e", 0, 0.5, 0.5], ["Fe", "1a", 0, 0, 0], ["Al", "1c", 0.5, 0.5, 0]], "relaxed_in": "r²SCAN", "starting_structure": "a calculated one from the Open Quantum Materials Database"}, "ground_state": {"method": "r²SCAN", "program": "our DFT code", "energy_above_hull_meV_per_atom": 6, "magnetic_order": "antiferromagnetic"}, "notes_on_the_results": {"notes": ["The remaining notes are on the crystal's structure and ground state.", "The crystal lies 6 meV per atom above another structure of this formula, one from the Materials Project in space group Fm-3m."]}, "run_times": {"this_property": ["Our DFT code, r²SCAN single point with Bader charges (8 atoms, 810 k-points, spin-polarised): 52 s on 4 vCPUs (AMD EPYC)."]}}